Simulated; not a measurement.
{"formula": "CaCr2As2", "space_group": "I4/mmm", "property": "electric field gradients and quadrupole couplings", "method": {"name": "r²SCAN", "program": "dft", "known_error": "In our tests on 74 crystals, none a known magnet or with a U, 83 quadrupole couplings lay typically 10% from the measured ones, but small ones can be far off, and in four salts with nearly degenerate d orbitals Fe's Mössbauer splittings were mostly 1.6 to 3 times too large."}, "notes": ["The gradients are for atoms at rest. Vzz is the tensor's principal value of largest size. A coupling is the size of eQVzz/h, for the isotope's tabulated quadrupole moment Q (Stone, IAEA, INDC(NDS)-0833, 2021).", "The gradients are those of the magnetic state, whose order, uneven filling of the orbitals or slight distortion can give a site a gradient or an asymmetry that the structure's symmetry forbids. Where it makes a site's atoms differ, the largest is given. An NQR line leaves out the hyperfine field of that order, which would split it.", "The remaining notes are on the crystal's structure and ground state.", "r²SCAN puts the magnetic metals Cr, Fe and Co too low in energy beside many of their compounds, so one that has been made can seem unstable, most of all where that element is among its competing phases.", "r²SCAN can give a metal moments that are too large, or that the real one lacks, and can choose the wrong order.", "r²SCAN's large moments on Cr made several metals' volumes over 5% too large in our tests."], "caution": "Some of these results are doubtful; see the notes after them.", "values": {"sites": {"Ca": {"Vzz_1e21_V_per_m2": -0.72, "asymmetry": 0.0, "isotope": "43Ca", "quadrupole_coupling_size_MHz": 0.712, "highest_NQR_line_MHz": 0.153}, "Cr": {"Vzz_1e21_V_per_m2": 2.33, "asymmetry": 0.0, "isotope": "53Cr", "quadrupole_coupling_size_MHz": 8.46, "highest_NQR_line_MHz": 4.23}, "As": {"Vzz_1e21_V_per_m2": 8.99, "asymmetry": 0.0, "Vzz_axis": "along c", "isotope": "75As", "quadrupole_coupling_size_MHz": 67.6, "highest_NQR_line_MHz": 33.8}}}, "structure": {"cell": {"a": 4.016, "c": 12.034}, "sites": [["Ca", "2a", 0, 0, 0], ["Cr", "4d", 0, 0.5, 0.25], ["As", "4e", 0, 0, 0.3748]], "relaxed_in": "r²SCAN", "starting_structure": "a calculated one from the Open Quantum Materials Database"}, "ground_state": {"method": "r²SCAN", "program": "dft", "energy_above_hull_meV_per_atom": 36, "magnetic_order": "antiferromagnetic"}, "notes_on_the_results": {"notes": ["By Löwdin's projections, As's p orbital along the axis of Vzz holds 1.24 electrons, and the two across it 1.38 each on average. These counts move charge from anions to cations, so they compare only between sites with like neighbours, and to about 0.03 electron. In our tests an imbalance of under 0.2 electron followed the gradient poorly.", "At Ca and Cr, a coarser mesh of k-points may change the gradient by up to a quarter, or by 0.04 × 10²¹ V/m² where it is small."]}, "run_times": {"this_property": ["r²SCAN single point with electric field gradients, 2 runs (10 atoms, spin-polarised): 11 s (968 k-points) and 17 s (2,000 k-points) on 16 vCPUs (AMD EPYC).", "r²SCAN single point (10 atoms, 432 k-points, spin-polarised): 70 s on 4 vCPUs (Intel Xeon).", "Together these used 12 vCPU-minutes."]}}